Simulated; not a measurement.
{"material": "amorphous La₀.₈Ba₀.₂O₁.₄ on SiGe", "family": "amorphous insulators on silicon, germanium and other cubic channels", "design": {"channel": "SiGe", "host": "La", "guest": "Ba", "share": 0.2, "nitrogen": 0}, "what": "one periodic stack of amorphous La₀.₈Ba₀.₂O₁.₄ and SiGe(001), with two interfaces", "formula": "Ba9La36Ge44O79Si44", "method": "A stack is periodic, with two abrupt interfaces on SiGe(001), and has no native oxide, interlayer, hydrogen or fixed charge. The insulator has just enough extra anions to take the electrons of the faces' cut bonds. The channel is an unstrained, ordered cell of eight atoms, and not a random alloy. The insulator was melted and quenched between the faces by the learned potential PET-MAD, with every mass set to 25 u, under restraints that keep the channel whole, its back bonds free of anions, the anions apart and the film unpolarised. Then r²SCAN relaxed it for up to about eight steps at one k-point, with the channel's inner planes held, and lined up the two sides by the potentials at their atoms. The insulator's edges are medians over 6 cells of the glass alone, which PET-MAD quenched and r²SCAN relaxed. They are from PBE0 with 1/ε∞ of exact exchange, in one snapshot of PET-MAD's zero-point and 300 K vibrations. The channel's edges are HSE06's at r²SCAN's lattice, with the valence edge raised as spin–orbit coupling raises r²SCAN's. The code is our DFT code, but for the channel's lattice and spin–orbit shift and the glass's ε∞, which are VASP's.", "check_against_measurements": {"summary": "This method failed its check, against internal photoemission from one group on 12 channels and photoemission from seven groups on silicon. Between channels, a change in the insulator's conduction edge over the channel's valence edge was 0.68 eV off (root mean square), where 0.5 was allowed and predicting no change gives 0.70. A change of insulator was 0.69 eV off for electrons, against 0.64, and 0.87 for holes, against 0.92. Without silica, both were about twice as far off as predicting no change. Against internal photoemission, the conduction edges of insulators other than silica lay 0.5 eV too low on silicon, on average, and 0.5 eV too high on germanium. Barriers for holes were 0.7 eV too high on average, and Al₂O₃'s and HfO₂'s on silicon 0.9 to 2.3 eV too high. Nine of the alloy channels weren't compared, SiGe among them. The channel's gap, which the barrier for electrons subtracts, is unchecked, as are the density, the permittivity and the bonds.", "properties": {}}, "caveats": ["The potential feels no long-range field, and it sets where the ions near the interface end up, and so the interface's dipole. Melting eight pairs again in r²SCAN moved their mean barriers by up to 0.7 eV, and the standard errors leave that out.", "A stack has a gap if r²SCAN gives it over 0.3 eV at its one k-point. The others are averaged in, and the mean is unsound if they are the majority.", "By our own rule, a cell is partly crystallised if its cations' strongest Bragg peak is over half a perfect crystal's. Glassy ones have 0.15 to 0.4 of it, and some lie between.", "The hybrid's gaps of these glasses can miss those of real films by about 2 eV either way. Silica's is 9.9 eV against a measured 8.9 (Afanas'ev and Stesmans, 2000)."], "this_stack": {"electron_barrier_ev": 1.909, "hole_barrier_ev": 1.961, "r2scan_gap_at_one_k_point_ev": 1.023}, "mean_of_all_stacks": {"electron_barrier_ev": 1.757, "hole_barrier_ev": 2.113, "percent_with_a_gap": 100.0}, "partly_crystallised": false, "strongest_bragg_peak_of_the_cations": 0.233, "mean_atom_of_the_channel_faces": {"bonds_to_insulator_anions": 2.0, "bonds_to_insulator_cations": 0.0, "bonds_along_the_face": 0.0, "share_with_under_four_bonds": 0.0}, "largest_force_left_ev_angstrom": 0.084, "quench_ps": 14.1, "structure_from_learned_potential": {"lattice_angstrom": [[11.106, 0.0, 0.0], [0.0, 11.106, 0.0], [0.0, 0.0, 34.687]], "sites_fractional": [["Si", 0.9893, 0.9721, 0.4034], ["Ge", 0.2705, 0.2672, 0.4037], ["Si", 0.0242, 0.5186, 0.4017], ["Ge", 0.236, 0.7258, 0.3938], ["Si", 0.5199, 0.0203, 0.4023], ["Ge", 0.7264, 0.2312, 0.4016], ["Si", 0.4804, 0.4882, 0.3996], ["Ge", 0.7706, 0.7713, 0.3974], ["Si", 0.1243, 0.3755, 0.3625], ["Ge", 0.3828, 0.1263, 0.3619], ["Si", 0.1185, 0.874, 0.3597], ["Ge", 0.3813, 0.6181, 0.3561], ["Si", 0.6194, 0.376, 0.3615], ["Ge", 0.8841, 0.1209, 0.364], ["Si", 0.6215, 0.8818, 0.3608], ["Ge", 0.8858, 0.6232, 0.3603], ["Si", 0.0031, 0.2496, 0.3223], ["Ge", 0.2482, 0.0025, 0.3219], ["Si", 0.003, 0.7496, 0.3192], ["Ge", 0.2448, 0.4959, 0.3191], ["Si", 0.5028, 0.251, 0.3204], ["Ge", 0.7499, 0.0043, 0.321], ["Si", 0.5057, 0.7524, 0.3203], ["Ge", 0.7476, 0.5008, 0.3216], ["Si", 0.1223, 0.125, 0.2802], ["Ge", 0.3778, 0.375, 0.2802], ["Si", 0.1223, 0.625, 0.2802], ["Ge", 0.3778, 0.875, 0.2802], ["Si", 0.6223, 0.125, 0.2802], ["Ge", 0.8778, 0.375, 0.2802], ["Si", 0.6223, 0.625, 0.2802], ["Ge", 0.8778, 0.875, 0.2802], ["Si", 0.0027, 0.0, 0.2401], ["Ge", 0.2472, 0.25, 0.2401], ["Si", 0.0027, 0.5, 0.2401], ["Ge", 0.2472, 0.75, 0.2401], ["Si", 0.5027, 0.0, 0.2401], ["Ge", 0.7472, 0.25, 0.2401], ["Si", 0.5027, 0.5, 0.2401], ["Ge", 0.7472, 0.75, 0.2401], ["Si", 0.1223, 0.375, 0.2001], ["Ge", 0.3778, 0.125, 0.2001], ["Si", 0.1223, 0.875, 0.2001], ["Ge", 0.3778, 0.625, 0.2001], ["Si", 0.6223, 0.375, 0.2001], ["Ge", 0.8778, 0.125, 0.2001], ["Si", 0.6223, 0.875, 0.2001], ["Ge", 0.8778, 0.625, 0.2001], ["Si", 0.0027, 0.25, 0.1601], ["Ge", 0.2472, 0.0, 0.1601], ["Si", 0.0027, 0.75, 0.1601], ["Ge", 0.2472, 0.5, 0.1601], ["Si", 0.5027, 0.25, 0.1601], ["Ge", 0.7472, 0.0, 0.1601], ["Si", 0.5027, 0.75, 0.1601], ["Ge", 0.7472, 0.5, 0.1601], ["Si", 0.1223, 0.125, 0.1201], ["Ge", 0.3778, 0.375, 0.1201], ["Si", 0.1223, 0.625, 0.1201], ["Ge", 0.3778, 0.875, 0.1201], ["Si", 0.6223, 0.125, 0.1201], ["Ge", 0.8778, 0.375, 0.1201], ["Si", 0.6223, 0.625, 0.1201], ["Ge", 0.8778, 0.875, 0.1201], ["Si", 0.0052, 0.9991, 0.0801], ["Ge", 0.2532, 0.2436, 0.0796], ["Si", 0.9991, 0.5045, 0.0813], ["Ge", 0.2525, 0.7457, 0.0798], ["Si", 0.5038, 0.0003, 0.0802], ["Ge", 0.7472, 0.2485, 0.0802], ["Si", 0.5054, 0.4988, 0.079], ["Ge", 0.7453, 0.7513, 0.0786], ["Si", 0.1237, 0.3771, 0.0455], ["Ge", 0.3915, 0.1268, 0.0378], ["Si", 0.1303, 0.8771, 0.041], ["Ge", 0.3869, 0.6253, 0.038], ["Si", 0.621, 0.3695, 0.0389], ["Ge", 0.8796, 0.1227, 0.0406], ["Si", 0.6192, 0.878, 0.0386], ["Ge", 0.8765, 0.6273, 0.0388], ["Si", 0.9888, 0.2748, 0.007], ["Ge", 0.2792, 0.9796, 0.9996], ["Si", 0.0269, 0.735, 0.0037], ["Ge", 0.2339, 0.5074, 0.0036], ["Si", 0.527, 0.2328, 0.9956], ["Ge", 0.7314, 0.0192, 0.9982], ["Si", 0.4873, 0.7702, 0.9976], ["Ge", 0.7637, 0.478, 0.999], ["O", 0.5108, 0.4656, 0.799], ["O", 0.9554, 0.4596, 0.4374], ["La", 0.6576, 0.601, 0.6586], ["O", 0.2027, 0.1631, 0.8323], ["O", 0.4343, 0.219, 0.5143], ["La", 0.566, 0.8561, 0.5654], ["La", 0.9746, 0.6009, 0.8253], ["O", 0.7378, 0.4982, 0.9489], ["O", 0.4534, 0.9601, 0.4382], ["O", 0.1188, 0.201, 0.6631], ["La", 0.7827, 0.7891, 0.7374], ["O", 0.1459, 0.6309, 0.5994], ["O", 0.8026, 0.2365, 0.8601], ["O", 0.5491, 0.987, 0.5129], ["La", 0.0325, 0.4879, 0.556], ["La", 0.424, 0.8422, 0.9027], ["Ba", 0.8259, 0.4468, 0.7376], ["La", 0.6537, 0.194, 0.5082], ["O", 0.9883, 0.7822, 0.9611], ["O", 0.8814, 0.8787, 0.4166], ["O", 0.5635, 0.4698, 0.6083], ["O", 0.3452, 0.8827, 0.8402], ["O", 0.015, 0.4125, 0.8892], ["O", 0.2275, 0.0204, 0.9531], ["O", 0.3001, 0.9724, 0.6568], ["O", 0.6051, 0.4232, 0.5059], ["La", 0.02, 0.2489, 0.8339], ["O", 0.7387, 0.96, 0.5793], ["La", 0.7474, 0.5042, 0.4623], ["O", 0.382, 0.388, 0.4156], ["La", 0.1595, 0.8426, 0.5802], ["O", 0.3077, 0.7551, 0.438], ["La", 0.1918, 0.6871, 0.4892], ["O", 0.39, 0.9661, 0.7553], ["La", 0.8726, 0.3085, 0.9182], ["O", 0.7594, 0.2886, 0.4485], ["La", 0.0948, 0.9717, 0.683], ["O", 0.123, 0.6277, 0.9927], ["O", 0.6631, 0.7189, 0.6043], ["La", 0.777, 0.9181, 0.646], ["O", 0.0261, 0.2932, 0.5799], ["La", 0.3418, 0.3193, 0.8163], ["O", 0.1696, 0.5008, 0.8057], ["La", 0.0142, 0.0107, 0.9524], ["Ba", 0.9973, 0.2319, 0.4661], ["Ba", 0.8112, 0.992, 0.8632], ["O", 0.3553, 0.3918, 0.875], ["O", 0.7143, 0.226, 0.7579], ["O", 0.3566, 0.3034, 0.7455], ["O", 0.113, 0.0726, 0.7406], ["O", 0.4567, 0.2917, 0.9607], ["La", 0.2756, 0.1398, 0.62], ["O", 0.7231, 0.7232, 0.4437], ["O", 0.0579, 0.7957, 0.5256], ["La", 0.8893, 0.1112, 0.5747], ["La", 0.6944, 0.5438, 0.5603], ["O", 0.3841, 0.8654, 0.982], ["O", 0.9373, 0.6967, 0.8817], ["O", 0.6099, 0.8894, 0.689], ["O", 0.507, 0.176, 0.8145], ["La", 0.4093, 0.831, 0.7024], ["O", 0.6499, 0.6179, 0.7373], ["O", 0.4268, 0.2432, 0.646], ["O", 0.2534, 0.4918, 0.7045], ["O", 0.1468, 0.7686, 0.6929], ["La", 0.4443, 0.5077, 0.7336], ["La", 0.3058, 0.6584, 0.8303], ["Ba", 0.2506, 0.2505, 0.9224], ["La", 0.6278, 0.6387, 0.8113], ["O", 0.505, 0.6734, 0.8646], ["O", 0.3603, 0.6773, 0.7596], ["O", 0.0441, 0.222, 0.9675], ["O", 0.8624, 0.5223, 0.5176], ["O", 0.2562, 0.6879, 0.8961], ["O", 0.2213, 0.4963, 0.514], ["La", 0.3519, 0.0364, 0.5008], ["La", 0.1462, 0.637, 0.7445], ["O", 0.963, 0.0552, 0.8104], ["O", 0.8536, 0.1013, 0.5098], ["O", 0.7319, 0.3949, 0.669], ["O", 0.691, 0.8473, 0.7963], ["O", 0.8855, 0.3682, 0.9906], ["La", 0.0959, 0.6054, 0.9202], ["La", 0.6263, 0.2757, 0.6256], ["O", 0.0077, 0.4579, 0.6889], ["O", 0.124, 0.6197, 0.4168], ["O", 0.0107, 0.9297, 0.6169], ["O", 0.1352, 0.7616, 0.8031], ["Ba", 0.3362, 0.5029, 0.6319], ["O", 0.6334, 0.718, 0.521], ["La", 0.5102, 0.7694, 0.4671], ["O", 0.5237, 0.5533, 0.4391], ["Ba", 0.8524, 0.8693, 0.4971], ["O", 0.9911, 0.2946, 0.7673], ["O", 0.8086, 0.1452, 0.639], ["O", 0.9808, 0.1152, 0.9004], ["Ba", 0.5024, 0.1481, 0.7233], ["O", 0.2768, 0.0137, 0.564], ["O", 0.0499, 0.0235, 0.4413], ["La", 0.5151, 0.9674, 0.8134], ["La", 0.1602, 0.3046, 0.7216], ["O", 0.2431, 0.2389, 0.4532], ["O", 0.6343, 0.1404, 0.9813], ["O", 0.8984, 0.5164, 0.6075], ["La", 0.8941, 0.1112, 0.7521], ["O", 0.888, 0.9558, 0.7065], ["O", 0.2461, 0.4671, 0.9548], ["O", 0.4568, 0.6364, 0.675], ["O", 0.781, 0.504, 0.8194], ["Ba", 0.7667, 0.7329, 0.9311], ["La", 0.1851, 0.9727, 0.7977], ["La", 0.6638, 0.3095, 0.8158], ["O", 0.7982, 0.9677, 0.9548], ["Ba", 0.4718, 0.5036, 0.9239], ["O", 0.5429, 0.7191, 0.958], ["La", 0.9324, 0.326, 0.6426], ["La", 0.3901, 0.3953, 0.4888], ["O", 0.5838, 0.9338, 0.8777], ["La", 0.0099, 0.639, 0.6527], ["O", 0.3559, 0.7895, 0.5156], ["O", 0.9304, 0.652, 0.7607], ["O", 0.8326, 0.7214, 0.6723], ["O", 0.7254, 0.2563, 0.5668], ["O", 0.619, 0.1181, 0.4188]]}, "structure_after_r2scan": {"lattice_angstrom": [[11.106, 0.0, 0.0], [0.0, 11.106, 0.0], [0.0, 0.0, 34.687]], "sites_fractional": [["Si", 0.9877, 0.9768, 0.4029], ["Ge", 0.2691, 0.2684, 0.4033], ["Si", 0.0211, 0.5175, 0.4017], ["Ge", 0.2328, 0.7247, 0.3951], ["Si", 0.5149, 0.0228, 0.3992], ["Ge", 0.7237, 0.2309, 0.4013], ["Si", 0.4767, 0.4892, 0.3987], ["Ge", 0.7722, 0.7759, 0.3977], ["Si", 0.1222, 0.375, 0.3625], ["Ge", 0.3789, 0.1303, 0.3602], ["Si", 0.1182, 0.8735, 0.3605], ["Ge", 0.3775, 0.6208, 0.356], ["Si", 0.6178, 0.3761, 0.3613], ["Ge", 0.8805, 0.1229, 0.3635], ["Si", 0.6217, 0.8811, 0.3603], ["Ge", 0.8841, 0.6259, 0.3606], ["Si", 0.0017, 0.2494, 0.3219], ["Ge", 0.2468, 0.0008, 0.3214], ["Si", 0.0031, 0.75, 0.3192], ["Ge", 0.2438, 0.4948, 0.3191], ["Si", 0.5022, 0.2521, 0.3196], ["Ge", 0.7495, 0.0035, 0.3205], ["Si", 0.5048, 0.752, 0.3199], ["Ge", 0.7476, 0.5008, 0.3215], ["Si", 0.1223, 0.125, 0.2802], ["Ge", 0.3778, 0.375, 0.2802], ["Si", 0.1223, 0.625, 0.2802], ["Ge", 0.3778, 0.875, 0.2802], ["Si", 0.6223, 0.125, 0.2802], ["Ge", 0.8778, 0.375, 0.2802], ["Si", 0.6223, 0.625, 0.2802], ["Ge", 0.8778, 0.875, 0.2802], ["Si", 0.0027, 0.0, 0.2401], ["Ge", 0.2472, 0.25, 0.2401], ["Si", 0.0027, 0.5, 0.2401], ["Ge", 0.2472, 0.75, 0.2401], ["Si", 0.5027, 0.0, 0.2401], ["Ge", 0.7472, 0.25, 0.2401], ["Si", 0.5027, 0.5, 0.2401], ["Ge", 0.7472, 0.75, 0.2401], ["Si", 0.1223, 0.375, 0.2001], ["Ge", 0.3778, 0.125, 0.2001], ["Si", 0.1223, 0.875, 0.2001], ["Ge", 0.3778, 0.625, 0.2001], ["Si", 0.6223, 0.375, 0.2001], ["Ge", 0.8778, 0.125, 0.2001], ["Si", 0.6223, 0.875, 0.2001], ["Ge", 0.8778, 0.625, 0.2001], ["Si", 0.0027, 0.25, 0.1601], ["Ge", 0.2472, 0.0, 0.1601], ["Si", 0.0027, 0.75, 0.1601], ["Ge", 0.2472, 0.5, 0.1601], ["Si", 0.5027, 0.25, 0.1601], ["Ge", 0.7472, 0.0, 0.1601], ["Si", 0.5027, 0.75, 0.1601], ["Ge", 0.7472, 0.5, 0.1601], ["Si", 0.1223, 0.125, 0.1201], ["Ge", 0.3778, 0.375, 0.1201], ["Si", 0.1223, 0.625, 0.1201], ["Ge", 0.3778, 0.875, 0.1201], ["Si", 0.6223, 0.125, 0.1201], ["Ge", 0.8778, 0.375, 0.1201], ["Si", 0.6223, 0.625, 0.1201], ["Ge", 0.8778, 0.875, 0.1201], ["Si", 0.0043, 0.9982, 0.0802], ["Ge", 0.2525, 0.2445, 0.0796], ["Si", 0.0001, 0.5027, 0.0808], ["Ge", 0.2522, 0.7449, 0.0795], ["Si", 0.5019, 0.0006, 0.08], ["Ge", 0.7473, 0.2485, 0.0809], ["Si", 0.5039, 0.4993, 0.0792], ["Ge", 0.7457, 0.7512, 0.0788], ["Si", 0.1225, 0.373, 0.0438], ["Ge", 0.3874, 0.1265, 0.0374], ["Si", 0.1266, 0.8741, 0.0405], ["Ge", 0.3838, 0.6218, 0.037], ["Si", 0.6206, 0.3691, 0.0401], ["Ge", 0.8772, 0.1212, 0.0416], ["Si", 0.6176, 0.8764, 0.0387], ["Ge", 0.8766, 0.6266, 0.0387], ["Si", 0.9856, 0.2677, 0.0064], ["Ge", 0.2735, 0.9784, 0.9995], ["Si", 0.0266, 0.7304, 0.0024], ["Ge", 0.2315, 0.503, 0.0014], ["Si", 0.527, 0.2342, 0.9965], ["Ge", 0.7305, 0.0189, 0.999], ["Si", 0.4835, 0.7695, 0.9976], ["Ge", 0.7636, 0.475, 0.0002], ["O", 0.47, 0.4873, 0.7976], ["O", 0.9526, 0.4564, 0.4371], ["La", 0.6233, 0.6083, 0.6567], ["O", 0.1767, 0.1741, 0.8321], ["O", 0.4263, 0.2167, 0.5141], ["La", 0.5386, 0.8576, 0.5621], ["La", 0.9522, 0.6002, 0.8238], ["O", 0.7327, 0.4971, 0.9509], ["O", 0.4379, 0.9643, 0.4331], ["O", 0.0711, 0.2087, 0.6611], ["La", 0.7622, 0.7948, 0.7373], ["O", 0.1142, 0.6389, 0.5985], ["O", 0.7694, 0.2396, 0.8632], ["O", 0.539, 0.9805, 0.5057], ["La", 0.0176, 0.4965, 0.5555], ["La", 0.4065, 0.8423, 0.9019], ["Ba", 0.7901, 0.451, 0.7377], ["La", 0.6431, 0.1885, 0.5077], ["O", 0.9835, 0.7776, 0.9605], ["O", 0.8813, 0.8833, 0.4174], ["O", 0.536, 0.4793, 0.6048], ["O", 0.3137, 0.8893, 0.8405], ["O", 0.9944, 0.4061, 0.8904], ["O", 0.2258, 0.0166, 0.9524], ["O", 0.2363, 0.9751, 0.6397], ["O", 0.5947, 0.4229, 0.5033], ["La", 0.993, 0.2559, 0.8335], ["O", 0.6963, 0.9823, 0.5789], ["La", 0.7398, 0.505, 0.4617], ["O", 0.3779, 0.3905, 0.4151], ["La", 0.1397, 0.8632, 0.5813], ["O", 0.3035, 0.7544, 0.4391], ["La", 0.1893, 0.6929, 0.4927], ["O", 0.3518, 0.9717, 0.7533], ["La", 0.8557, 0.2987, 0.9199], ["O", 0.7573, 0.2847, 0.448], ["La", 0.0516, 0.9883, 0.6776], ["O", 0.1214, 0.623, 0.9908], ["O", 0.6358, 0.7283, 0.6025], ["La", 0.726, 0.936, 0.6463], ["O", 0.0218, 0.302, 0.5814], ["La", 0.3127, 0.3299, 0.8141], ["O", 0.1465, 0.5058, 0.8173], ["La", 0.011, 0.0021, 0.9452], ["Ba", 0.9922, 0.2297, 0.4698], ["Ba", 0.7785, 0.9998, 0.8602], ["O", 0.4031, 0.3513, 0.8723], ["O", 0.6941, 0.2443, 0.7652], ["O", 0.3283, 0.3155, 0.7442], ["O", 0.0825, 0.0805, 0.7375], ["O", 0.459, 0.2951, 0.9615], ["La", 0.2134, 0.1696, 0.6091], ["O", 0.7201, 0.7267, 0.4431], ["O", 0.0447, 0.7911, 0.5248], ["La", 0.863, 0.1141, 0.5764], ["La", 0.6779, 0.5464, 0.5593], ["O", 0.3787, 0.8639, 0.9833], ["O", 0.9268, 0.6901, 0.8821], ["O", 0.5534, 0.9283, 0.6841], ["O", 0.4737, 0.1785, 0.8048], ["La", 0.3666, 0.8487, 0.6971], ["O", 0.6214, 0.6285, 0.7362], ["O", 0.3706, 0.2742, 0.6319], ["O", 0.219, 0.5038, 0.703], ["O", 0.1068, 0.7837, 0.6898], ["La", 0.4131, 0.522, 0.7311], ["La", 0.2806, 0.6748, 0.826], ["Ba", 0.2641, 0.2396, 0.9199], ["La", 0.6043, 0.6458, 0.8096], ["O", 0.4903, 0.6863, 0.8644], ["O", 0.3224, 0.6889, 0.7556], ["O", 0.0349, 0.2082, 0.9671], ["O", 0.8484, 0.5315, 0.5162], ["O", 0.2466, 0.6797, 0.8952], ["O", 0.2194, 0.4994, 0.5163], ["La", 0.3325, 0.0429, 0.4961], ["La", 0.1134, 0.6529, 0.7392], ["O", 0.9365, 0.0624, 0.8085], ["O", 0.8419, 0.0985, 0.5106], ["O", 0.6849, 0.3986, 0.6683], ["O", 0.663, 0.8572, 0.7953], ["O", 0.8842, 0.3649, 0.9912], ["La", 0.0856, 0.5932, 0.9175], ["La", 0.5833, 0.283, 0.6217], ["O", 0.9682, 0.4699, 0.6849], ["O", 0.1214, 0.618, 0.4166], ["O", 0.9725, 0.9445, 0.6112], ["O", 0.1057, 0.7683, 0.8], ["Ba", 0.3055, 0.5132, 0.6282], ["O", 0.6196, 0.7197, 0.519], ["La", 0.507, 0.7816, 0.4656], ["O", 0.5238, 0.5585, 0.4366], ["Ba", 0.8376, 0.8608, 0.5009], ["O", 0.9752, 0.3108, 0.7663], ["O", 0.7719, 0.1525, 0.6395], ["O", 0.959, 0.1125, 0.8972], ["Ba", 0.488, 0.1601, 0.7295], ["O", 0.2188, 0.041, 0.5529], ["O", 0.054, 0.0335, 0.439], ["La", 0.4817, 0.9712, 0.8115], ["La", 0.1326, 0.3123, 0.7179], ["O", 0.2434, 0.2338, 0.4522], ["O", 0.6356, 0.1425, 0.9826], ["O", 0.8654, 0.5226, 0.6041], ["La", 0.8684, 0.1266, 0.751], ["O", 0.8469, 0.9692, 0.7063], ["O", 0.2442, 0.4588, 0.953], ["O", 0.4245, 0.6544, 0.6725], ["O", 0.7502, 0.5045, 0.819], ["Ba", 0.7624, 0.728, 0.9317], ["La", 0.1556, 0.9839, 0.7944], ["La", 0.6215, 0.3184, 0.8232], ["O", 0.7951, 0.9663, 0.9558], ["Ba", 0.4632, 0.5066, 0.9203], ["O", 0.5376, 0.7201, 0.9577], ["La", 0.8927, 0.3358, 0.6407], ["La", 0.385, 0.3965, 0.49], ["O", 0.5492, 0.9557, 0.8758], ["La", 0.9704, 0.6503, 0.6491], ["O", 0.3466, 0.8056, 0.5176], ["O", 0.9007, 0.6548, 0.7599], ["O", 0.793, 0.7359, 0.6715], ["O", 0.7064, 0.2688, 0.5663], ["O", 0.6152, 0.1172, 0.4168]]}, "definitions": "The barrier for holes is the channel's valence edge less the insulator's, and that for electrons is the insulator's conduction edge less the channel's. By our own rule, the glass's valence edge passes over one filled level for every 20 anions, which in oxides usually puts it 0.2 to 0.7 eV under the highest, and with nitrogen can put it further. Its conduction edge passes over up to as many empty levels that are spread over fewer than ten atoms.", "run_times": ["r²SCAN and HSE06 on the channel's crystal in our DFT code (8 atoms): 40 s on 16 vCPUs (AMD EPYC).", "melt, quench and vibrations of the glass with PET-MAD, 6 runs (96 atoms): 1,049 to 1,125 s each on 4 vCPUs (Intel Xeon).", "r²SCAN relaxation of the glass in our DFT code, 6 runs (96 atoms): 147 to 1,349 s each on 16 vCPUs (AMD EPYC, Intel Xeon).", "levels of the glass in our DFT code, once with HSE06 and twice with dielectric-dependent PBE0, 6 runs (96 atoms): 417 to 1,288 s each on 16 vCPUs (AMD EPYC, Intel Xeon).", "melt and quench of the insulator on the channel with PET-MAD, 10 runs (212 atoms): 478 to 1,056 s each on 16 vCPUs (AMD EPYC, Intel Xeon).", "r²SCAN relaxation of the stack in our DFT code, 10 runs (212 atoms): 218 to 585 s each on 16 vCPUs (AMD EPYC, Intel Xeon)."]}